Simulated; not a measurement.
{"formula": "ZrPdAs", "space_group": "Pmmn", "property": "plasma frequency and Fermi velocity", "method": {"name": "r²SCAN", "program": "The DFT code and BoltzTraP2 26.3.1", "known_error": "In our tests on 28 metals, its plasma frequencies missed the measured ones by 13% in the median and were mostly too high, most of all in the magnets Fe and FeSn, at 1.7 and 2.6 times the measured."}, "notes": ["BoltzTraP2 interpolated the bands from 525 irreducible k-points. The sums over the Fermi surface are at 300 K, without spin–orbit coupling. The plasma frequency is Drude's, unscreened. All electrons are taken to have one mean free path λ, which isn't calculated. Correlations that make electrons heavier are left out."], "structure": {"origin_choice": 2, "cell": {"a": 3.908, "b": 19.571, "c": 6.761}, "sites": [["Zr", "2a", 0.25, 0.25, 0.1535], ["Zr", "4e", 0.25, 0.0674, 0.0278], ["Zr", "4e", 0.25, 0.1276, 0.5423], ["Pd", "2b", 0.25, 0.75, 0.5124], ["Pd", "4e", 0.25, 0.5285, 0.6476], ["Pd", "4e", 0.25, 0.6738, 0.1201], ["As", "2a", 0.25, 0.25, 0.7465], ["As", "4e", 0.25, 0.5528, 0.2601], ["As", "4e", 0.25, 0.6515, 0.7572]], "relaxed_in": "r²SCAN", "starting_structure": "a measured one from the Crystallography Open Database"}, "values": {"plasma_frequency_eV": 1.75, "rms_fermi_velocity_1e5_m_per_s": 2.38, "resistivity_times_mean_free_path_1e-16_ohm_m2": 42.3, "lowest_plasma_frequency_eV": 1.43, "highest_plasma_frequency_eV": 2.18, "resistivity_times_mean_free_path_along_best_axis_1e-16_ohm_m2": 29.8, "resistivity_times_mean_free_path_along_worst_axis_1e-16_ohm_m2": 56.8}, "ground_state": {"method": "r²SCAN", "program": "dft", "energy_above_hull_meV_per_atom": 37, "magnetic_order": "none"}, "notes_on_the_results": {"notes": ["The plasma frequency is 2.18 eV along a, 1.54 along c and 1.43 along b, with a root mean square of 1.75. On their own k-mesh, these sums have 0.35 states per eV and atom at the Fermi level.", "The resistivity times λ is 29.8 × 10⁻¹⁶ Ω m² along a, 50.6 along c and 56.8 along b, with a harmonic mean of 42.3."]}, "run_times": {"this_property": ["r²SCAN single point with band energies, 7 runs (30 atoms, 100 k-points): from 28 s (bands at 41 k-points) to 2.6 min (bands at 525 k-points) on 16 vCPUs (AMD EPYC), summing to 11 min.", "BoltzTraP2, band interpolation and Boltzmann transport, 4 runs (30 atoms): from 2 s (11 bands, 90 irreducible k-points) to 4 s (11 bands, 525 irreducible k-points) on 4 vCPUs (AMD EPYC), summing to 12 s.", "Together these used 3.0 vCPU-hours."]}}